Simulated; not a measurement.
{"formula": "Pa2I8Cl", "space_group": "C2/m", "property": "Bader charges", "method": {"name": "r²SCAN+rVV10, with Bader's analysis of the density", "program": "our DFT code", "known_error": "In our tests on over 100 crystals, our DFT code's and VASP's mean charges of an element differed by 0.01 e in the median, and by about 0.3 e at most, in perchlorates, where our DFT code's match a calculation with all the electrons."}, "notes": ["Sites are numbered by element in the order of the structure's list, and are given only where an element's atoms differ by 0.05 e or more.", "A Bader charge is not an oxidation state: in a salt it's usually smaller, and in an alloy it also counts how the atoms share the space.", "Our own script averages the atoms' charges, and gives any maximum of the density on a bond between two like atoms of a non-metal or metalloid to those atoms.", "The values leave out spin–orbit coupling.", "The remaining notes are on the crystal's structure and ground state.", "Few compounds of Pa have been made, so a missing competing phase is likelier than usual.", "A partly filled 5f shell has several states in r²SCAN, and a calculation can end in one that is up to 0.1 eV per atom above the lowest, with another gap and another ranking of the magnetic orders.", "r²SCAN puts the filled 5f levels of protactinium too high and the empty ones too low, so the real gap may be much wider than r²SCAN's, as it was by 1.5 to 2 eV in our tests of three dioxides.", "r²SCAN+rVV10 can choose the wrong magnetic order, or give one to a crystal that really has none."], "caution": "The crystal's structure or ground state is in some doubt; see the notes after the results.", "structure": {"cell": {"a": 9.587, "b": 13.037, "c": 8.725, "beta": 93.4}, "sites": [["Pa", "4i", 0.1154, 0, 0.2887], ["I", "4i", 0.196, 0, 0.63], ["I", "4i", 0.401, 0, 0.2021], ["I", "8j", 0.1028, 0.2224, 0.2815], ["Cl", "2a", 0, 0, 0]], "relaxed_in": "r²SCAN+rVV10", "starting_structure": "a calculated one from the Open Quantum Materials Database"}, "values": {"mean_charges_e": {"Pa": 2.15, "I": -0.46, "Cl": -0.66}, "charges_of_unlike_sites_e": {"I1": -0.49, "I2": -0.45, "I3": -0.44}, "mean_basin_volumes_Å3": {"Pa": 21.2, "I": 52.7, "Cl": 31.9}}, "ground_state": {"method": "r²SCAN+rVV10", "program": "our DFT code", "energy_above_hull_meV_per_atom": 72, "magnetic_order": "ferromagnetic", "kind_of_order_is_decided_in_this_method": false}, "notes_on_the_results": {"notes": ["The basins leave out 9% of the cell, where the density is under 0.001 electrons per bohr³.", "The remaining notes are on the crystal's structure and ground state.", "The ground state's moments on protactinium are the spins alone, without the orbital moments that spin–orbit coupling brings. The real moments on protactinium, and their order, may be quite different, or they may vanish.", "The magnetic order is undecided, since the lowest states are too close to rank with confidence."]}, "run_times": {"this_property": ["Our DFT code, r²SCAN+rVV10 single point with Bader charges (11 atoms, 72 k-points, spin-polarised): 55 s on 16 vCPUs (Intel Xeon)."]}}